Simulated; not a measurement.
{"property": "how strain changes a hop's barrier", "host": "wurtzite BeO", "formula": "BeO", "defect": "Li on a site of Be paired with a vacancy of Be", "symbol": "Li_Be–v_Be", "method": "Plane-wave PAW DFT, in a supercell of 224 sites with one k-point away from Γ, Gaussian smearing of 0.01 eV and no symmetry, at 0 K and without vibrations, dispersion or spin–orbit coupling. The starts are the lowest form and the highest saddle of the lowest path for long-range travel that a search with elastic bands had found in r²SCAN, without strain and with an older build. That path keeps the vacancy within 3.8 Å of the guest. r²SCAN relaxed the atoms to 0.005 eV/Å without strain, and to 0.01 at each strain of the series. The saddle, to twice those forces, came from a minimum-mode search that tested its curvature and order once but not its ends, and was mostly followed by relaxations across that mode and our own Newton steps along it. HSE06 and PBEsol each moved the atoms again, without strain. Each method has its own lattice and elastic constants, and its cutoff's middle is 570 eV in r²SCAN, 510 eV in HSE06 and 510 eV in PBEsol. Each relaxed cell was searched for lower electronic states. A strained one starts from the unstrained structure and magnetic order, so another form may come lower under strain. Dipoles come from the stress less the perfect supercell's, averaged over the defect's own symmetry. Charged formation energies have Kumagai and Oba's correction, with r²SCAN's static permittivity and its slope in the strain. Their dipoles take the band edge's own slope, in place of the program's estimated offset. A barrier is a plain difference of energies.", "known_error": "This kind missed its check against measurements. The main methods missed five measured migration volumes, all small, by 93% of their mean size on average. Only one was in a host with a gap, germanium, where r²SCAN has the right sign but over twice the size. No saddle's anisotropy was checked. A migration volume can depend on the supercell's size, mostly in oxides and Ge. In r²SCAN a larger supercell changed 13 of 77 migration volumes by over 10% and 0.5 Å³, with a median of 19% among those. Ten of them were among the 32 in oxides, and two among the five in Ge.", "definitions": "Strain and stress are positive in tension. The conventional cell's a lies along x and its b in the plane of x and y, and tensors are listed as xx, yy, zz, yz, xz and xy. The elastic dipole is minus the formation energy's slope in the strain, with the atoms' chemical potentials fixed. The relaxation volume is that energy's slope in the pressure, where 1 Å³ is 6.24 meV/GPa. It's the crystal's change of volume at a fixed number of sites. An atom's listed neighbours are only its nearest, and may leave out bonds that are over about a tenth longer. So these volumes and the series leave out the new site that a vacancy's atom may take elsewhere, which its formation volume and enthalpy would include. A charged defect's values depend on where its electrons go, and have the Fermi level tied to the valence band's top unless they name the conduction band. Where a strain splits either edge, dipoles and slopes take its mean. The barrier is the saddle's energy over the lowest form's, which needn't lie beside it, and leaves out the defect's formation. The migration dipole is the saddle's less the mean over the lowest form's orientations, and a positive migration volume means that pressure raises the barrier. Under biaxial strain the crystal is a film on the named plane with a free face, and under uniaxial stress a bar along the named direction with free sides, both by linear elasticity. Slopes are for the printed orientation under each equivalent plane or direction. The series takes at each sign the one that lowers the energy most, as if the defect could turn, and does so for the form and the saddle separately, so it gives the easiest copy of this hop, which needn't be enough for long-range travel. The barrier's slopes hold only while a strain splits the lowest form's orientations by less than kT.", "notes": ["The guest and the vacancy have formal charges of one sign, so the pair may not stay together.", "Another saddle on the path lay within 0.15 eV of this one, and could become the highest under strain.", "At the charge -3: In the search this pair lay above its separated parts at every Fermi level, so it isn't bound, and would last only while they can't move.", "This charge needn't be the stable one at a given Fermi level.", "Without strain, one such path runs only within one plane, or any equivalent one, and the search found none as low that spreads further."], "host_crystal": {"space_group": "P6_3mc", "a_b_c_Å": {"r²SCAN": [2.691, 2.691, 4.371], "HSE06": [2.684, 2.684, 4.357], "PBEsol": [2.692, 2.692, 4.371]}, "volume_per_atom_Å3": {"r²SCAN": 6.85, "HSE06": 6.8, "PBEsol": 6.86}, "bulk_modulus_GPa": {"r²SCAN": 225, "HSE06": 228, "PBEsol": 217}, "elastic_constants_in_r²SCAN_GPa": {"C11": 462, "C12": 125, "C13": 87, "C33": 501, "C44": 149, "C66": 168}, "band_gap_eV": {"r²SCAN": 8.56, "HSE06": 9.65, "PBEsol": 7.52}, "gap_under_pressure_meV_per_GPa": {"r²SCAN": 49.3, "HSE06": 50.0, "PBEsol": 48.1}}, "lowest_form": {"charge": -3, "net_spin_μB": 0, "structure_in_r²SCAN": {"point_group_within_0.1_Å": "m", "in_words": "One Li has 4 O at 1.79 to 1.83 Å, and lies on a site of Be, which in the perfect crystal has 4 neighbours at a mean 1.65 Å. A site of Be, which in the perfect crystal has 4 neighbours at a mean 1.65 Å, is empty, with 4 O at 1.83 Å from its middle.", "nearest_atoms_Å": ["Li -1.34 -0.77 1.08", "O 0.13 -1.64 0.53", "O -1.36 0.93 0.53", "O -2.84 -1.64 0.52", "O 1.35 -0.95 -1.68", "O -1.35 -0.78 2.91", "O -0.15 1.65 -1.68", "O 1.34 0.77 0.76", "O 2.84 1.64 -1.67"]}, "Bader_charges_and_volumes_in_r²SCAN": "Li +0.87 e and 2.4 Å³; the perfect host's Be +1.76 e and 1.4 Å³; the perfect host's O -1.76 e and 12.3 Å³", "elastic_dipole_eV": {"r²SCAN": [23.2, 23.7, 2.2, -0.1, -0.1, -0.4], "HSE06": [23.8, 24.3, 3.7, -0.1, -0.1, -0.4], "PBEsol": [22.9, 23.3, 0.8, -0.1, -0.1, -0.4]}, "relaxation_volume_Å3": {"r²SCAN": 11.7, "HSE06": 12.2, "PBEsol": 11.6}, "relaxation_volume_with_the_Fermi_level_at_the_conduction_band_Å3": {"r²SCAN": -12.0, "HSE06": -11.9, "PBEsol": -11.5}}, "saddle": {"charge": -3, "net_spin_μB": 0, "structure_in_r²SCAN": {"point_group_within_0.1_Å": "1", "in_words": "One Li has 4 O at 1.77 to 1.85 Å, and lies on a site of Be, which in the perfect crystal has 4 neighbours at a mean 1.65 Å. One Be lies between the sites, with 1 O at 1.49 Å and 1 O at 1.72 Å. A site of Be, which in the perfect crystal has 4 neighbours at a mean 1.65 Å, is empty, with 4 O at 1.65 to 1.84 Å from its middle. A site of Be, which in the perfect crystal has 4 neighbours at a mean 1.65 Å, is empty, with 4 O at 1.69 to 1.83 Å from its middle.", "nearest_atoms_Å": ["Li -1.50 -0.36 1.51", "Be 0.45 0.30 -0.25", "O 1.34 -0.38 -1.24", "O 0.04 -1.08 1.01", "O -0.24 1.93 -1.15", "O 1.14 1.14 1.07", "O -2.99 -1.21 0.97", "O -1.62 -0.24 -1.16", "O -1.53 1.37 0.98", "O 2.70 2.06 -1.21", "O -0.15 -2.88 -1.22", "O -1.50 -0.35 3.36"]}, "Bader_charges_and_volumes_in_r²SCAN": "Li +0.87 e and 2.4 Å³; Be +1.77 e and 1.6 Å³", "elastic_dipole_eV": {"r²SCAN": [27.9, 18.7, 0.3, 1.6, -0.5, -3.2], "HSE06": [28.4, 19.2, 1.6, 1.6, -0.5, -3.1], "PBEsol": [26.9, 18.4, -1.1, 1.5, -0.6, -3.0]}, "relaxation_volume_Å3": {"r²SCAN": 11.2, "HSE06": 11.6, "PBEsol": 10.9}, "relaxation_volume_with_the_Fermi_level_at_the_conduction_band_Å3": {"r²SCAN": -12.6, "HSE06": -12.5, "PBEsol": -12.2}}, "hop": {"largest_moves_between_its_ends": "Be by (1.3, 2.3, 0.0) Å", "barrier_eV": {"r²SCAN": 1.7, "HSE06": 1.71, "PBEsol": 1.58}, "migration_dipole_eV": {"r²SCAN": [4.5, -4.7, -1.9, 1.6, -0.5, -3.2], "HSE06": [4.4, -4.8, -2.0, 1.6, -0.5, -3.1], "PBEsol": [3.8, -4.7, -1.9, 1.5, -0.6, -3.0]}, "migration_volume_Å3": {"r²SCAN": -0.5, "HSE06": -0.6, "PBEsol": -0.7}, "slopes_of_the_barrier": {"meV_per_%_of_biaxial_strain": {"(0 0 1)": {"r²SCAN": -5, "HSE06": -3, "PBEsol": 2}}, "meV_per_%_of_strain_under_uniaxial_stress": {"[1 0 0]": {"r²SCAN": -59, "HSE06": -59, "PBEsol": -53}, "[1 1 0]": {"r²SCAN": 61, "HSE06": 61, "PBEsol": 60}, "[0 1 0]": {"r²SCAN": -8, "HSE06": -6, "PBEsol": -5}}}, "classical_rates_with_an_assumed_prefactor_of_1e13_per_s": {"at_400_°C": {"log10_of_hops_per_s": {"r²SCAN": 0.3, "HSE06": 0.2, "PBEsol": 1.2}, "factor_at_1_GPa_of_pressure": {"r²SCAN": 1.1, "HSE06": 1.1, "PBEsol": 1.1}, "range_of_the_methods_in_decades": 0.9}}}, "agreement_of_the_methods": "Each of the defect's volumes and slopes has 3 methods. Of the 7 that aren't close to zero, they agree on every sign, and their range is a median 5% of the largest size.", "series_in_r²SCAN": {"hydrostatic_pressure": {"volume_change_%": [-1.5, 0.0, 1.5], "pressure_GPa": [3.47, 0.0, -3.27], "lowest_form": {"mean_distance_from_Li_to_its_4_nearest_O_Å": [1.796, 1.809, 1.822], "mean_distance_from_an_empty_site_of_Be_to_its_neighbours_Å": [1.81, 1.83, 1.85]}, "saddle": {"mean_distance_from_Li_to_its_4_nearest_O_Å": [1.795, 1.808, 1.82], "mean_distance_from_an_empty_site_of_Be_to_its_neighbours_less_any_that_has_left_its_site_Å": [1.734, 1.749, 1.765]}, "barrier_eV": [1.686, 1.697, 1.707]}, "biaxial_strain_on_(0 0 1)": {"strain_%": [-2.0, -1.0, 0.0, 1.0, 2.0], "stress_GPa": [-12.19, -5.82, 0.0, 5.32, 10.16], "volume_change_per_unit_strain": 1.65, "lowest_form": {"mean_distance_from_Li_to_its_4_nearest_O_Å": [1.78, 1.794, 1.809, 1.824, 1.839], "mean_distance_from_an_empty_site_of_Be_to_its_neighbours_Å": [1.786, 1.808, 1.83, 1.853, 1.877]}, "saddle": {"mean_distance_from_Li_to_its_4_nearest_O_Å": [1.777, 1.792, 1.808, 1.824, 1.842], "mean_distance_from_an_empty_site_of_Be_to_its_neighbours_less_any_that_has_left_its_site_Å": [1.713, 1.731, 1.749, 1.768, 1.789]}, "barrier_eV": [1.695, 1.699, 1.697, 1.69, 1.675]}, "uniaxial_stress_along_[1 0 0]_unless_another_is_named": {"strain_%": [-1.0, 0.0, 1.0], "stress_GPa": [-4.33, 0.0, 4.08], "volume_change_per_unit_strain": 0.62, "lowest_form": {"direction": ["[1 0 0]", null, "[0 1 0]"], "mean_distance_from_Li_to_its_4_nearest_O_Å": [1.803, 1.809, 1.815], "mean_distance_from_an_empty_site_of_Be_to_its_neighbours_Å": [1.822, 1.83, 1.839]}, "saddle": {"direction": ["[1 1 0]", null, "[1 0 0]"], "mean_distance_from_Li_to_its_4_nearest_O_Å": [1.802, 1.808, 1.815], "mean_distance_from_an_empty_site_of_Be_to_its_neighbours_less_any_that_has_left_its_site_Å": [1.742, 1.749, 1.757]}, "barrier_eV": [1.639, 1.697, 1.642]}}, "run_times": ["r²SCAN relaxation and search for lower states of the perfect supercell, in the DFT code (224 atoms): 176 s on 8 vCPUs (AMD EPYC).", "r²SCAN relaxation and search for lower states, in the DFT code (223 atoms): 162 s on 8 vCPUs (AMD EPYC 9755).", "r²SCAN relaxations and searches for lower states under strain of the perfect supercell, in the DFT code, 5 runs (224 atoms): 192 to 613 s each on 8 vCPUs (AMD EPYC).", "r²SCAN relaxations and searches for lower states under strain, in the DFT code (223 atoms): 1,202 s on 8 vCPUs (AMD EPYC 9755).", "r²SCAN saddle search and search for lower states, in the DFT code (223 atoms): 616 s on 8 vCPUs (AMD EPYC 9755).", "r²SCAN saddle searches and searches for lower states under strain, in the DFT code (223 atoms): 1,328 s on 8 vCPUs (AMD EPYC 9755).", "HSE06 relaxation and search for lower states of the perfect supercell, in the DFT code (224 atoms): 24 s on one H200.", "HSE06 relaxation and search for lower states, in the DFT code (223 atoms): 29 s on one H100.", "HSE06 saddle search and search for lower states, in the DFT code (223 atoms): 53 s on one H100.", "PBEsol relaxation and search for lower states of the perfect supercell, in the DFT code (224 atoms): 72 s on 8 vCPUs (AMD EPYC).", "PBEsol relaxation and search for lower states, in the DFT code (223 atoms): 105 s on 8 vCPUs (AMD EPYC 9755).", "PBEsol saddle search and search for lower states, in the DFT code (223 atoms): 96 s on 8 vCPUs (AMD EPYC 9755)."]}